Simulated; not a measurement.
{"formula": "AlMo4Se8", "space_group": "F-43m", "property": "band gap and magnetic moments under pressure", "method": {"name": "r²SCAN, from cells of slightly less and more volume with the shape and atoms relaxed, at 0 K", "program": "dft", "known_error": "In our tests of r²SCAN on nine mostly stiff crystals without moments, the gap's dE/d ln V was on average 1.0 eV from the measured one and its dE/dP 7 meV per GPa, though a soft crystal's error per GPa can be many times that, and those tests say nothing of a magnet's slopes."}, "notes": ["The remaining notes are on the crystal's structure and ground state.", "r²SCAN can choose the wrong magnetic order, or give one to a crystal that really has none."], "caution": "Some of these results are doubtful; see the notes after them.", "values": {"gap_slope_with_pressure_meV_per_GPa": -15.7, "gap_slope_with_log_volume_eV": 1.32, "least_direct_gap_slope_with_log_volume_eV": 0.94, "log_moment_slope_with_log_volume": 0.59, "hydrostatic_bulk_modulus_GPa": 83.7}, "structure": {"cell": {"a": 10.252}, "sites": [["Al", "4a", 0, 0, 0], ["Mo", "16e", 0.4007, 0.4007, 0.4007], ["Se", "16e", 0.1353, 0.1353, 0.1353], ["Se", "16e", 0.6351, 0.6351, 0.6351]], "relaxed_in": "r²SCAN", "starting_structure": "a calculated one, made by putting other elements into a structure from the Materials Project or the Crystallography Open Database and relaxing it with the learned potential PET-OMat"}, "ground_state": {"method": "r²SCAN", "program": "dft", "energy_above_hull_meV_per_atom": 8, "band_gap_eV": 0.29, "magnetic_order": "ferromagnetic", "kind_of_order_is_decided_in_this_method": false}, "notes_on_the_results": {"notes": ["With 1% less and more volume (steps of 0.01 in ln V), and the shape and atoms relaxed, in the same magnetic order, the pressure changes by +0.86 and −0.81 GPa, which is a bulk modulus of 83.7 GPa.", "The r²SCAN gap changes by −13 meV when squeezed and by +13 meV when stretched, so dE/d ln V is 1.32 eV and dE/dP is −15.7 meV per GPa.", "The least direct gap changes by −10 meV when squeezed and by +9 meV when stretched, so its dE/d ln V is 0.94 eV and its dE/dP is −11.2 meV per GPa.", "The integral of the spin density's size, which is 0.10 μB per atom, changes by −0.59% when squeezed and by +0.58% when stretched, so d ln m/d ln V is 0.59. The net moment doesn't change.", "Its elastic constants didn't settle whether the structure is mechanically stable, and these results are for it with its symmetry kept.", "A slope of under 1 eV in the volume is within the method's error, so even its sign is unsure.", "The remaining notes are on the crystal's structure and ground state.", "The magnetic order is undecided, since the lowest states are too close to rank with confidence.", "A distortion to a lower symmetry strains the crystal by up to 0.9% and shifts atoms by up to 0.05 Å, which is averaged out in the structure that is given.", "In r²SCAN, a gap as narrow as this crystal's is often half the real one, or less."]}, "run_times": {"this_property": ["r²SCAN relaxation in a fixed cell, 6 runs (13 atoms, 144 k-points, spin-polarised): from 33 s (1 step) to 1.8 min (6 steps) on 16 vCPUs, summing to 5.8 min.", "r²SCAN single point with band energies, 3 runs (13 atoms, 144 k-points, spin-polarised): from 19 s (bands at 96 k-points) to 48 s (bands at 99 k-points) on 16 vCPUs, summing to 93 s.", "Together these used 2.0 vCPU-hours."]}}